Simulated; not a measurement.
{"formula": "LiBa2CuAs2", "space_group": "P-6m2", "property": "electric field gradients and quadrupole couplings", "method": {"name": "r²SCAN+rVV10", "program": "dft", "known_error": "In our tests on 74 crystals, 83 quadrupole couplings of various elements lay typically 10% from the measured ones, and within 25% four times in five, though small ones can be far off."}, "notes": ["The gradients are for atoms at rest. Vzz is the tensor's principal value of largest size. A coupling is the size of eQVzz/h, for the isotope's tabulated quadrupole moment Q (Stone, IAEA, INDC(NDS)-0833, 2021). A site's number counts its element's sites in the structure's order."], "caution": "The crystal's structure or ground state is in some doubt; see the notes after the results.", "values": {"sites": {"Li": {"Vzz_1e21_V_per_m2": 0.39, "asymmetry": 0.0, "isotope": "7Li", "quadrupole_coupling_size_MHz": 0.375, "highest_NQR_line_MHz": 0.188}, "Ba": {"Vzz_1e21_V_per_m2": -5.57, "asymmetry": 0.0, "isotope": "137Ba", "quadrupole_coupling_size_MHz": 31.8, "highest_NQR_line_MHz": 15.9}, "Cu": {"Vzz_1e21_V_per_m2": 9.77, "asymmetry": 0.0, "Vzz_axis": "along c", "isotope": "63Cu", "quadrupole_coupling_size_MHz": 52.0, "highest_NQR_line_MHz": 26.0}, "As1": {"Vzz_1e21_V_per_m2": -10.0, "asymmetry": 0.0, "isotope": "75As", "quadrupole_coupling_size_MHz": 75.3, "highest_NQR_line_MHz": 37.7}, "As2": {"Vzz_1e21_V_per_m2": 3.25, "asymmetry": 0.0, "isotope": "75As", "quadrupole_coupling_size_MHz": 24.4, "highest_NQR_line_MHz": 12.2}}}, "structure": {"cell": {"a": 4.444, "c": 9.002}, "sites": [["Li", "1a", 0, 0, 0], ["Ba", "2h", "1/3", "2/3", 0.2512], ["Cu", "1f", "2/3", "1/3", 0.5], ["As", "1b", 0, 0, 0.5], ["As", "1e", "2/3", "1/3", 0]], "relaxed_in": "r²SCAN+rVV10", "starting_structure": "a calculated one from the Open Quantum Materials Database"}, "ground_state": {"method": "r²SCAN+rVV10", "program": "dft", "energy_above_hull_meV_per_atom": 18, "magnetic_order": "none"}, "notes_on_the_results": {"notes": ["By Löwdin's projections, Cu's d orbitals hold 9.78 electrons, and dxy + dx²−y² − (dxz + dyz)/2 − dz² is −0.01, with z along the axis of Vzz. These counts move charge from anions to cations, so they compare only between sites with like neighbours, and to about 0.03 electron. A positive imbalance makes Vzz more positive, but uneven p orbitals, which aren't counted, often outweigh it.", "The remaining notes are on the crystal's structure and ground state.", "At its size, the gap in r²SCAN+rVV10 is typically 20 to 40% too narrow, by our tests, and can be under half the real one."]}, "run_times": {"this_property": ["r²SCAN+rVV10 single point with electric field gradients (6 atoms, 324 k-points): 16 s on 4 vCPUs (Intel Xeon).", "r²SCAN+rVV10 single point (6 atoms, 324 k-points): 21 s on 4 vCPUs (Intel Xeon).", "Together these used 2.5 vCPU-minutes."]}}